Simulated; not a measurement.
{"formula": "(H3O)VF6", "space_group": "P-1", "property": "relaxed structure and formation energy", "method": {"name": "r²SCAN+rVV10", "program": "dft", "known_error": "On molecular and organic crystals with hydrogen in our tests, none with a Hubbard U, it put 14 formation energies 0.1 eV per atom below their measured enthalpies, and made volumes 5% too small, on average. Its competing phases and elements may have used any of our builds. Put on one zero, their energies agreed within 0.13 meV per atom in nine of ten, but about one magnetic run in fifty ended in another state."}, "notes": ["A learned potential took the relaxation's first steps, and DFT finished it. No distortion of lower symmetry was looked for, except any that an order of spins or orbitals brings, so the crystal may be unstable against one.", "The hull is built from a list of measured and predicted phases of these elements, in the same method. Most of those were relaxed by a learned potential and then loosely by DFT, which in a few left the potential's cell as it was.", "In our tests the cohesive energies of 22 transition metals missed by 0.4 eV per atom on average, and a compound carries its elements' errors in proportion.", "The formation energy leaves out zero-point energy, which matters with so much hydrogen.", "The cohesive energy is relative to free atoms, and not to free molecules.", "A label such as H1 counts that element's sites, in the structure's order.", "The formation energy is relative to bcc V, O₂ molecules, H₂ molecules and F₂ molecules.", "In a wide-gap oxide of Ti, V, Nb, Ta, Mo or W, the gap in r²SCAN+rVV10 is typically 0 to 15% below the measured edge of absorption, by our tests."], "caution": "Some of these results are doubtful; see the notes after them.", "structure": {"cell": {"a": 4.709, "b": 6.389, "c": 7.386, "alpha": 87.65, "beta": 86.43, "gamma": 78.79}, "sites": [["V", "2i", 0.0208, 0.2418, 0.2417], ["O", "2i", 0.4818, 0.2637, 0.7445], ["H", "2i", 0.3743, 0.6406, 0.2619], ["H", "2i", 0.4232, 0.2289, 0.8732], ["H", "2i", 0.4401, 0.8686, 0.3233], ["F", "2i", 0.0787, 1.0022, 0.799], ["F", "2i", 0.2494, 0.6955, 0.5871], ["F", "2i", 0.1993, 0.6263, 0.9265], ["F", "2i", 0.1533, 0.48, 0.2857], ["F", "2i", 0.3211, 0.1808, 0.0714], ["F", "2i", 0.2715, 0.0952, 0.4008]], "relaxed_in": "r²SCAN+rVV10", "before_relaxation": {"source": "a guess, made by putting other elements into another crystal's structure, and relaxing or resizing it with learned potentials", "space_group": "P-1", "cell": {"a": 5.188, "b": 6.763, "c": 8.064, "alpha": 86.97, "beta": 84.69, "gamma": 81.71}, "sites": [["V", "2i", 0.0699, 0.2397, 0.2391], ["O", "2i", 0.4825, 0.2615, 0.7493], ["H", "2i", 0.3963, 0.6363, 0.2613], ["H", "2i", 0.4038, 0.2448, 0.8664], ["H", "2i", 0.4381, 0.8708, 0.2968], ["F", "2i", 0.0517, 0.9836, 0.7944], ["F", "2i", 0.122, 0.7228, 0.5717], ["F", "2i", 0.1666, 0.6192, 0.8778], ["F", "2i", 0.2214, 0.4597, 0.2717], ["F", "2i", 0.2932, 0.2047, 0.0489], ["F", "2i", 0.3299, 0.0849, 0.3474]]}}, "values": {"formation_energy_eV_per_atom": -2.258, "energy_above_hull_meV_per_atom": 0, "cohesive_energy_eV_per_atom": 4.09, "band_gap_eV": 3.54, "gap_is_direct": false, "least_direct_gap_eV": 3.56, "density_g_per_cm3": 2.81, "volume_Å3_per_atom": 9.88, "magnetic_order": "none", "dimensions_of_bonding": 0, "is_polar": false, "nearest_neighbours_Å": {"O–H": 0.99, "H–F": 1.55, "V–F": 1.74}, "neighbours": {"V": "6 F at 1.74 to 1.83 Å [VF₆ octahedron, angles 86 to 93°]", "O": "3 H (1 at 0.99 and 2 at 1.00 Å)", "H1, H2 and H3": "1 O at 0.99 to 1.00 Å, facing 1 F at 1.55 to 1.62 Å (O–H···F 169 to 178°)", "F1, F2 and F3": "1 V at 1.74 to 1.75 Å", "F4, F5 and F6": "1 H at 1.55 to 1.62 Å (bonded to another atom) and 1 V at 1.80 to 1.83 Å"}, "lowest_mixture_of_other_formulas": [{"formula": "(H3O)(HF)F", "space_group": "P2_1/c", "share_of_atoms": 0.477, "formation_energy_eV_per_atom": -1.46, "structure_is_from": "the Materials Project"}, {"formula": "VF5", "space_group": "Pnma", "share_of_atoms": 0.409, "formation_energy_eV_per_atom": -2.949, "structure_is_from": "the Materials Project"}, {"formula": "VOF3", "space_group": "P-1", "share_of_atoms": 0.114, "formation_energy_eV_per_atom": -2.891, "structure_is_from": "our own calculations"}], "energy_above_that_mixture_meV_per_atom": -26}, "notes_on_the_results": {"notes": ["The crystal's relaxation moved far from the starting structure.", "The strongest bonds, judged by their lengths, form separate VF₆ and H₃O groups, and the shortest contact between those is H–F at 1.55 Å. Between atoms other than H it is O–F at 2.55 Å.", "No moments survive from a start with parallel spins.", "The band gap is indirect, from a point near k = (0.05, 0.19, −0.14) to the zone-boundary point k = (0.5, 0.5, 0.5). The least direct gap lies at a point near k = (0, 0.17, −0.07). Here k is in the reciprocal axes of the conventional cell."]}, "run_times": {"relaxation_and_ground_state": ["The learned potential PET-OMat, first guess at the structure, which DFT may not use (22 atoms): 6 s on 4 vCPUs (AMD EPYC).", "r²SCAN+rVV10 single point (22 atoms, 40 k-points, spin-polarised): 11 s on 16 vCPUs (Intel Xeon).", "r²SCAN+rVV10 relaxation, 3 runs (22 atoms): from 8 s (40 k-points, 2 steps) to 24 s (40 k-points, 14 steps) on 16 vCPUs (Intel Xeon), summing to 49 s.", "r²SCAN+rVV10 single point with band energies, 2 runs (22 atoms, 40 k-points): 11 s (bands at 186 k-points) and 15 s (bands at 100 k-points) on 16 vCPUs (Intel Xeon).", "Together these used 23 vCPU-minutes."]}}